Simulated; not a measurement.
{"formula": "TiPt7", "space_group": "I4/mmm", "property": "orbital make-up of the electronic states", "method": {"name": "r²SCAN, with Löwdin's projections of the states", "program": "our DFT code", "known_error": "In our tests on 61 crystals, our DFT code and VASP agreed within 0.05 eV on a centre and 1 point on a share nine times in ten, but another choice of orbitals often changes a share by 10 to 60% of itself, and typically moves a centre by 0.1 eV, or by 0.3 for an early metal's d and 0.7 for a metal's p."}, "notes": ["Our DFT code projects the states on free atoms' orbitals, made orthogonal by Löwdin's method, and our own script averages over energy, so counts and shares are approximate.", "A shell's centre is the mean energy of the middle 80% of its filled states, over all its element's atoms, and its marks are the means around their 10% and 90% points. Its count includes its share of the bonds, so a formally empty shell has one too.", "Energies are from the Fermi level, and states are counted down to −12 eV, or −17 for Ti 3d. A shell may have gaps between its marks, so its centre is a mean and needn't be a level. Weight in a distant band can pull a mark far out, and the centre too.", "Densities of states are of both spins, and are converged to about 5%, except beside narrow peaks and in dips. Those at the Fermi level are averaged over about 0.1 eV, so beside a steep edge they take in its tail.", "The rest of the states lies in shells that aren't named, such as most elements' outer s, or in no orbital, as between the atoms. Most metals' empty p shells aren't projected on, so their neighbours' counts and shares take in part of that weight.", "These states are calculated without spin–orbit coupling, which would split Pt 5d."], "values": {"filled_shells": {"Ti 3d": {"electrons_per_atom": 2.7, "centre_eV": -3.26, "lower_mark_eV": -6.3, "upper_mark_eV": -1.0}, "Pt 5d": {"electrons_per_atom": 8.9, "centre_eV": -3.64, "lower_mark_eV": -6.2, "upper_mark_eV": -1.0}}, "states_at_the_fermi_level_per_eV_per_atom": 0.86, "mean_states_per_eV_per_atom_in_ranges_from_the_fermi_level": {"−1.5 to 0 eV": 0.93, "−0.3 to 0 eV": 0.83, "0 to 0.3 eV": 0.84, "0 to 1.5 eV": 0.75}, "shares_at_the_fermi_level_percent": {"Pt 5d": 89, "Ti 3d": 5, "the rest": 6}, "states_at_the_fermi_level_per_eV_per_atom_of_its_element": {"Ti 3d": 0.31, "Pt 5d": 0.88}}, "structure": {"cell": {"a": 3.929, "c": 15.734}, "sites": [["Ti", "2a", 0, 0, 0], ["Pt", "2b", 0, 0, 0.5], ["Pt", "4e", 0, 0, 0.2544], ["Pt", "8g", 0, 0.5, 0.1201]], "relaxed_in": "r²SCAN", "starting_structure": "a calculated one from the Alexandria database"}, "ground_state": {"method": "r²SCAN", "program": "our DFT code", "energy_above_hull_meV_per_atom": 26, "magnetic_order": "none"}, "notes_on_the_results": {"notes": ["Within 1.5 eV of the Fermi level the density of states, per eV and atom and averaged over about 0.1 eV, is highest (1.31) at the lower end of that range. Within 1.5 eV of the Fermi level it is lowest (0.46) at +0.45 eV."]}, "run_times": {"this_property": ["Our DFT code, r²SCAN single point with density of states (8 atoms, 9×9×9 k-mesh, 17×17×17 k-mesh for the density of states): 20 s on 16 vCPUs (AMD EPYC)."]}}